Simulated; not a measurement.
{"formula": "RbCeBeSe3", "space_group": "P2_1/m", "property": "a calculation that gave no result", "of": {"calculation": "an absorption spectrum", "settings": {"gap": "HSE06", "wavelength": 589, "thickness": 500}}, "method": {"name": "an absorption spectrum, for the crystal as relaxed in r²SCAN+rVV10", "program": "dft"}, "notes": ["The remaining notes are on the crystal's structure and ground state.", "r²SCAN leaves the 4f electron of trivalent Ce at the Fermi level, which can make an insulator a metal. A partly filled 4f shell has several states in r²SCAN, and a calculation can end in one that is up to 0.1 eV per atom above the lowest.", "r²SCAN+rVV10 can choose the wrong magnetic order, or give one to a crystal that really has none."], "caution": "The crystal's structure or ground state is in some doubt; see the notes after the results.", "structure": {"cell": {"a": 9.576, "b": 4.145, "c": 9.475, "beta": 106.49}, "sites": [["Rb", "2e", 0.195, 0.25, 0.2328], ["Ce", "2e", 0.6678, 0.25, 0.1549], ["Be", "2e", 0.0733, 0.25, 0.6066], ["Se", "2e", 0.1115, 0.25, 0.8449], ["Se", "2e", 0.5447, 0.25, 0.8323], ["Se", "2e", 0.8391, 0.25, 0.4762]], "relaxed_in": "r²SCAN+rVV10", "starting_structure": "a calculated one from the Alexandria database"}, "ground_state": {"method": "r²SCAN+rVV10", "program": "dft", "energy_above_hull_meV_per_atom": 82, "magnetic_order": "ferromagnetic", "kind_of_order_is_decided_in_this_method": false}, "notes_on_the_results": {"notes": ["The electrons settled in another state when the spectrum was calculated.", "The remaining notes are on the crystal's structure and ground state.", "The magnetic order is undecided, since the lowest states are too close to rank with confidence.", "Beside the open 4f shell of trivalent Ce, the gap in r²SCAN+rVV10 usually opens at the 4f levels, and one of this size was typically a third of HSE06's in our tests."]}, "run_times": {"this_calculation": ["r²SCAN+rVV10 single point with independent-particle optics (12 atoms, 120 k-points, 88 empty bands, k·p interpolation between the k-points, spin-polarised): 18 min on 16 vCPUs (Intel Xeon)."]}}